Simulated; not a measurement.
{"formula": "SrLa2S2F4", "space_group": "I4/mmm", "property": "point defect", "of": {"defect": "interstitial H"}, "method": {"name": "HSE06 supercell at one k-point, with the atoms held where r²SCAN left them after a search in PBEsol, and corrected for its size", "program": "VASP 6.6.1, with our DFT code for the band gap and the permittivities, and pydefect 0.10.1 for the correction", "known_error": "Hydrogen's levels were 0.09 eV from measured ones on average in eight semiconductors."}, "notes": ["Charges from +1 to −1 were calculated, in a supercell of 81 atoms whose images lie 12.2 Å apart. There, at one mean-value k-point, away from Γ, VASP relaxed eleven defect structures with PBEsol, and then, with r²SCAN, the best at each charge that the defect held. A relaxation stops, often at its first step in the second functional, once it is predicted to gain under 4 meV more in the first or 8 meV in the second, and that gain is counted. One that runs out of steps may have up to 50 meV left. The size correction (after Kumagai and Oba) uses a static permittivity of 11.3 to 14.9 by axis.", "Only its likeliest places were calculated, so a lower one may have been missed. Only the nearest neighbours are listed, so longer bonds may be left out.", "The remaining notes are on the crystal's structure and ground state.", "The gap in r²SCAN is typically 20 to 30% too narrow, by our tests."], "caution": "Some of these results are doubtful; see the notes after them.", "structure": {"cell": {"a": 4.062, "c": 19.747}, "sites": [["Sr", "2a", 0, 0, 0], ["La", "4e", 0, 0, 0.345], ["S", "4e", 0, 0, 0.1966], ["F", "8g", 0, 0.5, 0.0726]], "relaxed_in": "r²SCAN", "starting_structure": "a calculated one, made by putting other elements into a structure from the Materials Project or the Crystallography Open Database and relaxing it with the learned potential PET-OMat"}, "values": {"host_band_gap_eV": 2.75, "stable_charges": [1, -1], "transition_levels": [{"charges": "+1/-1", "above_valence_band_eV": 2.03, "below_conduction_band_eV": 0.72}]}, "ground_state": {"method": "r²SCAN", "program": "our DFT code", "energy_above_hull_meV_per_atom": 1, "magnetic_order": "none"}, "notes_on_the_results": {"notes": ["VASP then ran HSE06 on two of the defect's structures and on the perfect cell, with the atoms held. Those are the states that were stable in r²SCAN or might become so, and the hybrid hasn't tested any other charge. The valence-band top is the perfect cell's highest level, moved by r²SCAN's step from its k-point to the true top, and the gap of 2.7 eV is HSE06's by our DFT code.", "As the Fermi level rises through the gap, the defect's charge goes from +1 to −1. (+1/−1) lies 2.03 eV above the valence-band top and 0.72 eV below the conduction-band bottom. It takes more than one electron at once (negative U), and there the charge 0 lies 0.68 eV higher by a hydrogen-like estimate.", "Counting from the valence-band top, the study from r²SCAN's energies, in the same gap, has (+1/−1) at 1.93 eV.", "At a charge of +1, it has 2 S at 1.51 to 1.78 Å. At a charge of −1, it has 8 F at 2.55 to 2.78 Å, 1 La at 2.58 Å and 4 Sr at 2.80 Å.", "Much of the conduction-band bottom lies on La, whose 4f levels r²SCAN misplaces, so the defect's levels are less sure than usual.", "HSE06 often makes so wide a gap too narrow, by a few tenths of an eV or, in the widest, by over 2 eV, so levels may lie further from one edge or both than is given, and one just inside the true gap may be missed."]}, "run_times": {"this_property": ["Our DFT code, r²SCAN single point (9 atoms, 64 k-points): 6 s on 4 vCPUs (Intel Xeon).", "Our DFT code, HSE06 single point with band energies (9 atoms, 64 k-points, bands at 1 k-point): 9.2 min on 16 vCPUs (Intel Xeon).", "Our DFT code, r²SCAN single point with band energies (9 atoms, 147 k-points, bands at 4 k-points): 8 s on 4 vCPUs (Intel Xeon).", "Our DFT code, r²SCAN DFPT Γ-point phonons, permittivity and Born charges with their ground state (9 atoms, 100 k-points, further k-points of its own for the field's response): 20 s on 16 vCPUs (AMD EPYC).", "pydefect, finite-size charge corrections, 14 runs: 1 to 2 s each on 4 vCPUs, summing to 27 s.", "Its runs, timed or not, include those on the perfect crystal, and the semilocal search for the defect's structures."]}}